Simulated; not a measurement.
{"formula": "Nb5Al3", "space_group": "I4/mcm", "property": "plasma frequency and Fermi velocity", "method": {"name": "r²SCAN", "program": "The DFT code and BoltzTraP2 26.3.1", "known_error": "In our tests on 28 metals, its plasma frequencies missed the measured ones by 13% in the median and were mostly too high, most of all in the magnets Fe and FeSn, at 1.7 and 2.6 times the measured."}, "notes": ["BoltzTraP2 interpolated the bands from 513 irreducible k-points. The sums over the Fermi surface are at 300 K, without spin–orbit coupling. The plasma frequency is Drude's, unscreened. All electrons are taken to have one mean free path λ, which isn't calculated. Correlations that make electrons heavier are left out."], "structure": {"cell": {"a": 10.429, "c": 5.061}, "sites": [["Nb", "4b", 0, 0.5, 0.25], ["Nb", "16k", 0.0751, 0.2212, 0], ["Al", "4a", 0, 0, 0.25], ["Al", "8h", 0.1661, 0.6661, 0]], "relaxed_in": "r²SCAN", "starting_structure": "a calculated one, made by putting other elements into a structure from the Materials Project or the Crystallography Open Database and relaxing it with the learned potential PET-OMat"}, "values": {"plasma_frequency_eV": 2.65, "rms_fermi_velocity_1e5_m_per_s": 2.99, "resistivity_times_mean_free_path_1e-16_ohm_m2": 22.9, "lowest_plasma_frequency_eV": 2.09, "highest_plasma_frequency_eV": 3.52, "resistivity_times_mean_free_path_along_best_axis_1e-16_ohm_m2": 15.0, "resistivity_times_mean_free_path_along_worst_axis_1e-16_ohm_m2": 31.1}, "ground_state": {"method": "r²SCAN", "program": "dft", "energy_above_hull_meV_per_atom": 48, "magnetic_order": "none"}, "notes_on_the_results": {"notes": ["The plasma frequency is 2.09 eV in the ab plane and 3.52 along c, with a root mean square of 2.65. On their own k-mesh, these sums have 0.52 states per eV and atom at the Fermi level.", "The resistivity times λ is 31.1 × 10⁻¹⁶ Ω m² in the ab plane and 15.0 along c, with a harmonic mean of 22.9."]}, "run_times": {"this_property": ["r²SCAN single point with band energies, 7 runs (16 atoms, 160 k-points): from 5 s (bands at 42 k-points) to 38 s (bands at 513 k-points) on 16 vCPUs, summing to 1.9 min.", "BoltzTraP2, band interpolation and Boltzmann transport, 4 runs (16 atoms, 8 bands): from 3 s (42 irreducible k-points) to 5 s (513 irreducible k-points) on 4 vCPUs (Intel Xeon), summing to 15 s.", "Together these used 31 vCPU-minutes."]}}